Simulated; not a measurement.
{"formula": "PtCu2Au2", "space_group": "Cmmm", "property": "Bader charges", "method": {"name": "r²SCAN, with Bader's analysis of the density", "program": "our DFT code", "known_error": "In our tests on over 100 crystals, our DFT code's and VASP's mean charges of an element differed by 0.01 e in the median, and by about 0.3 e at most, in perchlorates, where our DFT code's match a calculation with all the electrons."}, "notes": ["A Bader charge is not an oxidation state: in a salt it's usually smaller, and in an alloy it also counts how the atoms share the space.", "Our own script averages the atoms' charges, and gives any maximum of the density on a bond between two like atoms of a non-metal or metalloid to those atoms.", "Electrons between the atoms, as in an electride, count as an atom's unless the density has a maximum there.", "The values leave out spin–orbit coupling."], "caution": "The crystal's structure or ground state is in some doubt; see the notes after the results.", "structure": {"cell": {"a": 2.805, "b": 19.158, "c": 2.791}, "sites": [["Pt", "2a", 0, 0, 0], ["Cu", "4j", 0, 0.4101, 0.5], ["Au", "4i", 0, 0.1851, 0]], "relaxed_in": "r²SCAN", "starting_structure": "a calculated one from the Alexandria database"}, "values": {"mean_charges_e": {"Pt": -0.45, "Cu": 0.4, "Au": -0.17}, "mean_basin_volumes_Å3": {"Pt": 17.2, "Cu": 10.4, "Au": 18.5}}, "ground_state": {"method": "r²SCAN", "program": "our DFT code", "energy_above_hull_meV_per_atom": 16, "magnetic_order": "none"}, "notes_on_the_results": {"notes": ["The remaining notes are on the crystal's structure and ground state.", "Another structure of this formula, one from our own calculations in space group I4/mmm, lies 16 meV per atom below the crystal."]}, "run_times": {"this_property": ["Our DFT code, r²SCAN single point with Bader charges (5 atoms, 1,134 k-points): 30 s on 4 vCPUs (AMD EPYC)."]}}